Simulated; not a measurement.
{"formula": "Co7Pd", "space_group": "P-6m2", "property": "magnetocrystalline anisotropy and orbital moments", "method": {"name": "r²SCAN with spin–orbit coupling, in the projected form, by second variation, summed by tetrahedra, without the spins' canting", "program": "dft", "known_error": "On 20 ferromagnetic metals in our tests, given their measured structures and orders, it had the measured easy direction for 16 and the anisotropy constant within a factor of two for 10, but another order can reverse its sign. r²SCAN has no unique form for spins that can tilt. On 60 random magnets with small cells, in the DFT code but with smearing, older PAW data and coarser k-meshes, the spin–orbit part in its multicollinear form, which we trust less, differed from the projected form's by a median of 21%, and had the other sign for 6."}, "notes": ["The anisotropy is for 0 K, and includes the dipolar energy. We haven't tested the orbital moments against measurements.", "An element's sites are numbered as they come in the structure.", "The remaining notes are on the crystal's structure and ground state.", "r²SCAN puts the magnetic metals Cr, Fe and Co too low in energy beside many of their compounds, so one that has been made can seem unstable, most of all where that element is among its competing phases.", "r²SCAN can give a metal moments that are too large, or that the real one lacks, and can choose the wrong order."], "caution": "Some of these results are doubtful; see the notes after them.", "structure": {"cell": {"a": 5.061, "c": 4.07}, "sites": [["Co", "1a", 0, 0, 0], ["Co", "3j", 0.5062, 0.4938, 0], ["Co", "3k", 0.8331, 0.1669, 0.5], ["Pd", "1d", "1/3", "2/3", 0.5]], "relaxed_in": "r²SCAN", "starting_structure": "a calculated one from the Alexandria database"}, "values": {"anisotropy_constant_MJ_per_m3": -0.09, "anisotropy_energy_meV_per_magnetic_atom": -0.0072, "easy_plane_at_right_angles_to": "c", "direction_is_clear_of_the_k_point_error": false, "spin_magnetisation_T": 1.69, "orbital_moments_μB": {"spins along c": {"Co1": 0.092, "Co2": 0.086, "Co3": 0.089, "Pd": 0.025}, "spins along a": {"Co1": 0.095, "Co2": 0.086, "Co3": 0.084, "Pd": 0.026}}}, "ground_state": {"method": "r²SCAN", "program": "dft", "energy_above_hull_meV_per_atom": 60, "magnetic_order": "ferromagnetic"}, "notes_on_the_results": {"notes": ["Spin–orbit coupling is added to the collinear state by second variation. In r²SCAN the spin moments within atomic spheres are Co1 1.94, Co2 2.00, Co3 1.96, Pd 0.32 μB. The magnetic atoms are taken to be those of Co1, Co2 and Co3.", "The spins come out lying in the plane at right angles to c. Along c they cost 0.0072 meV per magnetic atom more, so K = −0.090 MJ/m³, to within about 0.045 from the k-points and how they are summed. K is too near its error, so which direction is easier isn't settled.", "In meV per magnetic atom, the energy along a less that along c is made of −0.0035 from spin–orbit coupling in second variation with smearing, −0.0057 from removing the smearing and +0.0020 from the dipolar fields between the atoms (without a sample's shape). Half the change in each element's spin–orbit energy is Co −0.0130, Pd +0.0089. That splits what two elements cause together equally between them, and would add up to the first part if second order were exact. The shares leave out what removing the smearing adds, so they are at best a rough guide to which element causes the anisotropy.", "Orbital moments are means over a site's atoms, projected on orthogonalised (Löwdin) atomic orbitals, in second variation, and positive where parallel to the atom's spin.", "The anisotropy field 2|K|/M would be 0.133 T, but no field, magnetic hardness or energy product is given as a value, since K's sign isn't settled.", "The elements' parts nearly cancel, so second variation may be far off a self-consistent result.", "The dipolar part is summed over the spin density of the run without spin–orbit coupling. It leaves out each atom's field on itself, taking an atom to be all the points that lie nearest to it. With touching spheres as the atoms, it would be +0.0022 meV per magnetic atom, in place of +0.0020.", "In its projected form, r²SCAN sees the spin density only along the direction that is being tested, so a tilt of the spins away from that direction has no exchange field. Symmetry lets the spins cant when they lie along some of these directions. The projected form leaves out the energy of that canting, which can exceed the whole anisotropy, and reverse its sign.", "The finest k-mesh has 15,552 points. The directions' energies are summed on it by tetrahedra, which have no smearing but converge more slowly with the k-mesh. The density, the spin and orbital moments and the elements' shares have a Gaussian smearing of 0.1 eV. The PAW data and the cutoff, of 561 eV, are the defaults of the DFT code."]}, "run_times": {"this_property": ["r²SCAN single point (8 atoms, 576 k-points, spin-polarised): 25 s on 4 vCPUs (Intel Xeon).", "NumPy and SciPy, dipolar sum over the spin density: 3 s on 4 vCPUs (Intel Xeon).", "r²SCAN single point with force-theorem magnetic anisotropy, continued from the converged state, 2 runs (8 atoms, 576 k-points, spin-polarised): 4.4 min (4,608-point k-mesh for the non-self-consistent bands) and 8.1 min (15,552-point k-mesh for the non-self-consistent bands) on 4 vCPUs (Intel Xeon).", "Together these used 52 vCPU-minutes."]}}